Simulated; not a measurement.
{"formula": "AlVO4", "space_group": "Cmcm", "property": "elastic stiffness", "method": {"name": "r²SCAN, from the stresses under strains of about 1% with the atoms relaxed, at 0 K", "program": "dft", "known_error": "In our tests of r²SCAN on semiconductors and insulators without moments, the bulk modulus was typically 6% from the measured one (167 crystals), and the shear modulus 4%, mostly too high (57)."}, "notes": ["The constants are the independent ones, in Voigt's notation, with x along a and y in the plane of a and b.", "The first three moduli are a polycrystal's, as Hill's means of Reuss's and Voigt's bounds, and they give the sound speeds and the Debye temperature. The hydrostatic bulk modulus is a single crystal's, in the limit of zero pressure. The minimum conductivity is Cahill's estimate of what vibrations alone would carry in the same solid fully disordered, at high temperature, and isn't the crystal's.", "An elastically stable crystal can still have unstable vibrations.", "The remaining notes are on the crystal's structure and ground state.", "In our tests on thirteen oxides of pentavalent V, the gap in r²SCAN was from 13% narrower than the measured one to 30% wider, and more often wider."], "caution": "The crystal's structure or ground state is in some doubt; see the notes after the results.", "structure": {"cell": {"a": 5.497, "b": 8.067, "c": 5.822}, "sites": [["Al", "4a", 0, 0, 0], ["V", "4c", 0, 0.3578, 0.25], ["O", "8f", 0, 0.2334, 0.0257], ["O", "8g", 0.2286, 0.9807, 0.25]], "relaxed_in": "r²SCAN", "starting_structure": "a calculated one from the Alexandria database"}, "values": {"bulk_modulus_GPa": 122, "shear_modulus_GPa": 75.7, "young_modulus_GPa": 188, "poisson_ratio": 0.24, "elastically_stable": true, "elastic_constants_GPa": {"C11": 313, "C12": 109, "C13": 59.0, "C22": 182, "C23": 52.9, "C33": 203, "C44": 93.7, "C55": 65.3, "C66": 71.4}, "density_g_per_cm3": 3.65, "hydrostatic_bulk_modulus_GPa": 117, "bulk_modulus_bounds_GPa": [117, 127], "shear_modulus_bounds_GPa": [73.6, 77.8], "universal_anisotropy_index": 0.36, "bulk_over_shear_modulus": 1.61, "young_moduli_along_x_y_z_GPa": [243, 138, 184], "linear_compressibilities_along_x_y_z_per_TPa": [1.22, 3.72, 3.61], "longitudinal_sound_speed_km_per_s": 7.81, "transverse_sound_speed_km_per_s": 4.55, "mean_sound_speed_km_per_s": 5.05, "debye_temperature_K": 681, "minimum_lattice_thermal_conductivity_W_per_m_K": 1.9}, "ground_state": {"method": "r²SCAN", "program": "dft", "energy_above_hull_meV_per_atom": 21, "magnetic_order": "none"}, "notes_on_the_results": {"notes": ["The remaining notes are on the crystal's structure and ground state.", "The crystal lies 21 meV per atom above another structure of this formula, one from the Materials Project in space group P-1."]}, "run_times": {"this_property": ["r²SCAN relaxation in a fixed cell for the elastic constants, 6 runs (12 atoms, 144 k-points): from 11 s to 16 s (both of those: 5 steps) on 16 vCPUs (AMD EPYC), summing to 80 s."]}}